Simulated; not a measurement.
{"film": "amorphous In–Ga–Zn oxide (In:Ga:Zn = 1:3:6)", "defect": "an oxygen vacancy", "method": "Plane-wave PAW DFT in VASP 6.6.1, with the potentials In_d, Ga_d_GW, Zn, O and H, at 450 eV, in a periodic amorphous cell of about 72 metal atoms, made self-consistent at the one k-point (¼, ¼, ¼). Each run begins with a rough one in PBEsol, which in a charged cell gives a BRMIX warning, as it starts from neutral atoms. Every run is a single point at a structure that r²SCAN relaxed in our DFT code, in a cell that a learned potential had quenched. A defect's structure is a minimum from a search about one site. It needn't be the lowest there, nor its charge the stable one. The cell has one defect for about 100 O, and a uniform background cancels any charge. Its O are matched to the perfect film's by the least movement, which also names any vacant site, and a distance from the defect is from the nearest of that site and its H. r²SCAN and LAK are meta-GGAs, and HSE06 is a screened hybrid. A shift is a core electron's binding energy, as XPS sees it, less its element's mean in the perfect cell. An initial-state shift has no hole, and is that of the depth of r²SCAN's 1s level, for the metals too. A shift with the hole comes from the cost in total energy of taking an electron from one atom's O 1s, In 3d, Ga 2p or Zn 2p shell and out of the cell, while the valence electrons relax, without spin, and the atoms and the other core electrons are held. That cost less the 1s level's depth is set against its mean over eight O, or two atoms of that metal, drawn at random from the perfect cell, and the difference is added to the initial-state shift. A defect's cell is aligned with the perfect one on the levels of the half of the atoms that lie furthest from the defect. The atoms described are any hydroxyl's O, the nearest metal to any H on metal and, where electrons are trapped, the nearby metal or pair of metals whose spheres gain most s electrons in r²SCAN. Beside an H, those must also match the metals that hold the electrons in our DFT code. If that leaves no O or no metal, the most changed one is added, which is that within 4 Å whose 1s level the defect moves most, up or down. In, Ga and Zn count as bonded to O within 2.65, 2.35 and 2.5 Å, and to H within 2.45, 2.2 and 2.25, and H to O within 1.3.", "film's_making": "The film is modelled by 8 cubic, periodic and stoichiometric cells of 154 atoms, with no surface and no hydrogen of their own. A learned potential cooled each from a melt, at 10 K/ps from 1,900 to 700 K, at no pressure. r²SCAN relaxed the cells to zero pressure, though a cube keeps a shear stress of about 1 GPa, and aged them: it put a vacancy (neutral, and +2) or a proton at each O, or a hydride beside each metal atom, relaxed, undid that and relaxed again, and kept any form that was over 0.04 eV lower with no O–O or metal–metal bond. A wider search can still find lower ones. A sputtered or ALD film isn't made so, and its structure may differ.", "known_errors": "An initial-state shift can have the wrong sign beside a defect: in our first 450 or so defects, r²SCAN's hole added 0.4 to 1.0 eV at a hydroxyl, and took 0.3 to 1.0 eV from a metal with trapped electrons, 0.2 ± 0.1 from a hydride's metal and 0.1 ± 0.2 from an O beside a vacancy. Beside a charged defect that was alone, with no free carriers, the shifts would be roughly 0.2 eV higher for each positive charge and lower for each negative one, which can be 100% of them, and that isn't added. The few drawn atoms leave the zero of the shifts with a hole unsure by about 0.04 eV, or 8% of a shift of 0.5 eV. In five defects' cells, a cutoff of 600 eV or four k-points moved r²SCAN's shifts by at most 0.01 eV, or 2% of their mean size. Between gases, such shifts were within about 5% of those of PySCF with all electrons, though each metal had only two or three gases. No larger cell was tried, and no second code has repeated a film.", "lab_check": "Against hydroxyls' measured O 1s shifts in eight crystalline hydroxides and oxyhydroxides, r²SCAN's were 14% (0.16 eV) off on average, mostly too small, which passes our bar of 25%. LAK's and HSE06's were 12% off. In amorphous InGaZnO₄, ZnGa₂O₄ and ZnAl₂O₄, seven separations of O 1s from a metal's line, less the same in that metal's own oxide, were 92% (0.23 eV) off in r²SCAN, which misses that bar, though the sources themselves scatter by 0.1 to 0.3 eV. The shifts of metal–metal bonds in GaSe and InSe had the right sign and were 33% too small, but are too few for a test. No shift at a vacancy or a hydride was checked.", "series": "XPS shifts: oxygen vacancies in amorphous In–Ga–Zn oxide (In:Ga:Zn = 1:3:6)", "cell": {"name": "cell 7, site 91", "atoms_with_no_defect": "In7 Ga21 Zn42 O84", "side_Å": 12.59, "film's_density_g/cm³": 5.44}, "charge": "0", "metals_about_the_vacant_site_in_the_perfect_film": "Zn4", "atoms_within_4_Å_of_the_defect_or_described_below,_by_their_numbers_in_this_cell,_xyz_in_Å": "the vacant site: 0.00 0.00 0.00; Zn 63: 0.41 1.14 -1.09; Zn 67: 0.91 0.70 1.38; Zn 41: -1.82 0.38 0.25; Zn 48: 0.90 -1.83 -1.69; O 148: 2.11 -0.75 1.76; O 80: -0.24 0.71 -2.90; O 145: 2.52 -0.98 -1.36; O 77: -2.75 -0.72 -1.28; O 109: -2.49 -0.54 1.87; O 100: -0.42 2.95 -1.27; O 111: -0.79 -2.04 -2.43; O 83: -2.55 2.18 0.23; O 99: 0.19 1.01 3.25; Ga 11: -1.73 -0.40 -2.97; Zn 69: 3.24 -1.37 0.39; O 129: 2.20 2.05 -1.91; O 79: 2.33 2.28 1.59; Zn 52: 3.07 2.45 -0.21", "about_this_form": ["Zn 48 gains under 0.2 e of Bader charge in our DFT code's r²SCAN, or a tenth of the two trapped electrons, so it isn't counted as sharing them."], "atoms": [{"line": "O 1s of atom 111", "is": "the most changed O within 4 Å", "neighbours_(and_how_many_O_each_metal_has)": "Zn at 1.85 Å (3 O), Ga at 1.96 Å (5 O), Zn at 1.98 Å (4 O), Zn at 2.10 Å (4 O)", "from_the_defect_Å": 3.27, "in_the_perfect_film": "Zn at 1.92 Å (4 O), Ga at 1.94 Å (5 O), Zn at 1.96 Å (4 O), Zn at 2.09 Å (4 O)", "moved_from_there_Å": 0.11, "initial-state_shift_in_r²SCAN_eV": -0.28, "of_which_the_change_from_the_perfect_film_eV": 0.22, "shift_with_the_hole_eV": {"r²SCAN": -0.32, "LAK": -0.37, "HSE06": -0.35}}, {"line": "Zn 2p of atom 48", "is": "a metal that gains s electrons but holds little of the trapped ones", "neighbours": "O at 1.85, 1.85 and 1.99 Å; nearest metal Ga at 2.83 Å", "from_the_defect_Å": 2.65, "in_the_perfect_film": "O at 1.92, 1.93, 2.05 and 2.11 Å; nearest metal Zn at 2.82 Å", "moved_from_there_Å": 0.61, "s_electrons_gained_in_r²SCAN": 0.07, "initial-state_shift_in_r²SCAN_eV": 0.71, "of_which_the_change_from_the_perfect_film_eV": 0.65, "shift_with_the_hole_eV": {"r²SCAN": 0.43, "LAK": 0.41, "HSE06": 0.41}}, {"line": "Zn 2p of atom 63", "is": "a metal with a share of the trapped electrons", "neighbours": "O at 1.96, 2.00 and 2.17 Å; nearest metal Zn at 2.57 Å", "from_the_defect_Å": 1.63, "in_the_perfect_film": "O at 1.93, 1.94, 1.99 and 2.00 Å; nearest metal Zn at 2.83 Å", "moved_from_there_Å": 0.37, "s_electrons_gained_in_r²SCAN": 0.07, "initial-state_shift_in_r²SCAN_eV": 0.72, "of_which_the_change_from_the_perfect_film_eV": 0.89, "shift_with_the_hole_eV": {"r²SCAN": -0.03, "LAK": -0.07, "HSE06": -0.12}}], "other_atoms_within_4_Å": {"columns": "the atom (and its neighbours), its distance from the defect in Å, its initial-state shift in r²SCAN, and the change in that from the perfect film, in eV", "rows": ["Zn 67 (3 O, was 4 O) 1.80 0.43 0.71", "Zn 41 (3 O, was 4 O) 1.88 0.58 0.79", "O 148 (InZn2) 2.85 -0.62 0.04", "O 80 (GaZn3) 2.99 -0.42 0.01", "O 145 (GaZn2) 3.03 0.08 0.18", "O 77 (Ga2Zn2) 3.11 0.45 0.09", "O 109 (InGaZn) 3.16 0.15 0.10", "O 100 (InZn3) 3.24 -0.53 -0.04", "O 83 (GaZn2) 3.36 -0.45 0.01", "O 99 (InZn3) 3.40 0.15 -0.08", "Ga 11 (5 O) 3.46 -0.16 0.05", "Zn 69 (4 O) 3.54 -0.41 0.01", "O 129 (InGaZn2) 3.57 0.13 -0.17", "O 79 (GaZn3) 3.63 0.20 -0.17", "Zn 52 (4 O) 3.93 0.01 -0.07"]}, "initial-state_shifts_in_r²SCAN_of_the_cell's_83_O": {"mean_change_from_the_perfect_film_of_the_11_within_4_Å_eV": 0.02, "greatest_eV": {"here": 0.75, "at_the_same_sites_in_the_perfect_film": 0.74}, "number_over_+0.8_eV": {"here": 0, "at_the_same_sites_in_the_perfect_film": 0}}, "mean_seconds_for_one_hole_on_16_vCPUs,_with_the_last_two_starting_from_r²SCAN's_orbitals": {"the start in PBEsol": 276, "r²SCAN": 383, "LAK": 422, "HSE06": 2597}, "run_times": ["r²SCAN ground state, with core levels and field gradients, in VASP, 2 runs (153 to 154 atoms): 504 to 561 s each on 16 vCPUs (AMD EPYC).", "single points with a core hole in r²SCAN, then LAK, then HSE06, in VASP, 3 runs (153 atoms): 3,238 to 4,429 s each on 16 vCPUs (AMD EPYC, Intel Xeon).", "LAK ground state, with core levels and field gradients, in VASP (153 atoms): 695 s on 16 vCPUs (Intel Xeon).", "HSE06 ground state, with core levels and field gradients, in VASP (153 atoms): 2,527 s on 16 vCPUs (AMD EPYC)."]}